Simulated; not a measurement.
{"formula": "Ti3Ir2CuGaAl2", "space_group": "Amm2", "property": "plasma frequency and Fermi velocity", "method": {"name": "r²SCAN", "program": "The DFT code and BoltzTraP2 26.3.1", "known_error": "In our tests on 28 metals, its plasma frequencies missed the measured ones by 13% in the median and were mostly too high, most of all in the magnets Fe and FeSn, at 1.7 and 2.6 times the measured."}, "notes": ["BoltzTraP2 interpolated the bands from 671 irreducible k-points. The sums over the Fermi surface are at 300 K, without spin–orbit coupling. The plasma frequency is Drude's, unscreened. All electrons are taken to have one mean free path λ, which isn't calculated. Correlations that make electrons heavier are left out.", "These are the figures of the magnetic order that is given, and can change much with that order."], "caution": "The crystal's structure or ground state is in some doubt; see the notes after the results.", "values": {"plasma_frequency_eV": 1.51, "rms_fermi_velocity_1e5_m_per_s": 2.31, "resistivity_times_mean_free_path_1e-16_ohm_m2": 57.3, "lowest_plasma_frequency_eV": 1.15, "highest_plasma_frequency_eV": 1.88, "resistivity_times_mean_free_path_along_best_axis_1e-16_ohm_m2": 43.8, "resistivity_times_mean_free_path_along_worst_axis_1e-16_ohm_m2": 80.0, "spin_polarisation_of_current_percent": -13}, "structure": {"cell": {"a": 2.983, "b": 12.417, "c": 7.189}, "sites": [["Ti", "2a", 0, 0, 0], ["Ti", "4d", 0, 0.1914, 0.4177], ["Ir", "4e", 0.5, 0.1702, 0.1109], ["Cu", "2a", 0, 0, 0.6105], ["Ga", "2b", 0.5, 0, 0.3347], ["Al", "4e", 0.5, 0.1361, 0.7518]], "relaxed_in": "r²SCAN", "starting_structure": "a calculated one from the Open Quantum Materials Database"}, "ground_state": {"method": "r²SCAN", "program": "dft", "energy_above_hull_meV_per_atom": 28, "magnetic_order": "ferromagnetic", "kind_of_order_is_decided_in_this_method": false}, "notes_on_the_results": {"notes": ["The plasma frequency is 1.88 eV along c, 1.40 along b and 1.15 along a, with a root mean square of 1.51.", "The resistivity times λ is 43.8 × 10⁻¹⁶ Ω m² along c, 58.8 along b and 80.0 along a, with a harmonic mean of 57.3.", "The mean plasma frequency is 1.00 eV for the majority spin and 1.14 eV for the minority spin, which add in squares. In these sums the two spins have 0.07 and 0.17 states per eV and atom, with root-mean-square velocities of 2.78 and 2.08 × 10⁵ m/s. With one relaxation time, the current's spin polarisation is 13%, in favour of the minority spin.", "The remaining notes are on the crystal's structure and ground state.", "The magnetic order is undecided, since the lowest states are too close to rank with confidence. DFT often gives a metal weak moments that the real one lacks, so this one's may not be real."]}, "run_times": {"this_property": ["r²SCAN single point with band energies, 5 runs (9 atoms, 672 k-points, spin-polarised): from 28 s (bands at 106 k-points) to 57 s (bands at 320 k-points) on 16 vCPUs (AMD EPYC), summing to 3.7 min.", "BoltzTraP2, band interpolation and Boltzmann transport, 3 runs (9 atoms, 9 bands): from 5 s (671 irreducible k-points) to 6 s (258 irreducible k-points) on 4 vCPUs (Intel Xeon), summing to 17 s.", "Together these used 60 vCPU-minutes."]}}